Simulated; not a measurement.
{"material": "amorphous Bi₄₀Nb₁₉Te₄₁ oxide", "family": "optical oxide films and glasses", "design": {"base": "Te", "second": "Nb", "second_percent": 19, "third": "Bi", "third_percent": 40, "fourth": null, "fourth_percent": 0}, "nominal_atomic_percent": {"Bi": 13.82, "Nb": 6.56, "O": 65.46, "Te": 14.16}, "method": "One cell of this glass, which learned potentials quenched from the melt and DFT then relaxed. One cell's values scatter about the glass's. Springs kept the hot anions from pairing. So fast a quench leaves more disorder than a real glass has, and the composition may really crystallise or unmix. VASP then calculated the cells in r²SCAN+rVV10 at one k-point, without spin. A cell counts as relaxed if no force is over 0.15 eV/Å. A learned potential proposes how the ions follow a strain or a field, and directions in which it slides are pinned. That can leave one cell's modulus a fifth too high. The moduli are Voigt's averages, an upper bound. Neighbours are counted within 1.32 times the cation's usual distance to its three nearest anions, and their means are over the cations. The mean bond length averages each kind of bond's median. The formation energy is from the elements' crystals and molecules, whose runs had their own cutoff and k-meshes, with no correction. The electrons' responses are plain r²SCAN's. ε∞ and the Born charges are from our DFT code, by perturbation theory on a 3×3×3 mesh, and the ions' part of κ from its r²SCAN+rVV10 forces at one k-point. For the charges and the ions' part, our DFT code first relaxed each cell's atoms and volume again, in r²SCAN+rVV10. ε∞, the other values and any relaxed structure shown are of the cells as VASP had relaxed them. The spectrum is VASP's, of independent electrons on a 2×2×2 mesh, with the empty bands raised by HSE06's shift. Tauc's line is fitted where α is 30,000 to 200,000 per cm, and no gap is given where it ends well below the cells' lowest transitions. The index is at 633 nm, from our DFT code's ε∞, with that spectrum's dispersion.", "check_against_measurements": {"summary": "Against measurements on dense films and bulk glasses of oxides and oxynitrides, this method's mean error, and its root-mean-square error in a change, were: density 1% low and 5% (45 cases); Young's modulus 18% low and 21% (29 cases); index 1% high and 3% (34 cases); dielectric constant κ 3% low and 37% (76 cases); Tauc gap 13% low and 23% (31 cases, and 1 with no value). Over amorphous materials of all sorts, they were 1% high and 2% for 50 bond lengths, and 1% high and 13% for 53 coordination numbers. No formation energy or thermal conductivity was compared. Those cases had ε∞, the Born charges and the forces from VASP, so the index and κ with our DFT code's haven't been compared with measurements.", "properties": {"density": {"bar": "met", "least_change_taken_as_resolved": "12%"}, "Young's modulus": {"bar": "missed, with an error in a change of 21% (23% among films), against a bar of 11% and 64% for predicting no change", "least_change_taken_as_resolved": "26%"}, "refractive index": {"bar": "missed, with an error in a change of 4.1% among films, against a bar of 3.5% and 19% for predicting no change", "least_change_taken_as_resolved": "7%"}, "dielectric constant κ": {"bar": "missed, with an error in a change of 37% (45% among films), against a bar of 15% and 90% for predicting no change", "least_change_taken_as_resolved": "57%"}, "Tauc gap": {"bar": "missed, with an error in a change of 23%, against a bar of 9% and 39% for predicting no change", "least_change_taken_as_resolved": "26%"}, "mean bond length": {"bar": "missed, with an error in a change of 2.7% among films, against a bar of 2% and 22% for predicting no change", "least_change_taken_as_resolved": "4%"}, "mean coordination number": {"bar": "missed, with an error in a change of 13% (15% among films), against a bar of 10% and 69% for predicting no change", "least_change_taken_as_resolved": "17%"}}}, "atoms_in_the_cell": {"Bi": 13, "Nb": 7, "O": 65, "Te": 14}, "density_g_per_cm3": 6.401, "youngs_modulus_gpa": null, "mean_coordination": 5.029, "mean_bond_length_angstrom": 2.142, "formation_energy_ev_per_atom": -1.628, "static_dielectric_constant": 26.393, "refractive_index": 2.242, "tauc_gap_ev": 3.407, "bulk_modulus_gpa": null, "shear_modulus_gpa": null, "electronic_dielectric_constant": 4.723, "hse06_gap_between_levels_at_gamma_ev": 3.703, "failures": [], "structure_from_the_learned_potential": {"cubic_cell_side_angstrom": 11.934, "positions_angstrom": {"Bi": [[4.174, 9.566, 7.205], [8.528, 2.383, 3.679], [10.984, 11.177, 2.13], [3.538, 2.976, 8.637], [2.667, 4.507, 2.896], [10.628, 1.229, 10.98], [9.304, 7.172, 4.88], [1.138, 9.913, 11.307], [4.993, 11.862, 9.823], [6.964, 1.77, 7.569], [3.88, 0.883, 5.406], [4.631, 6.376, 11.687], [6.454, 6.543, 8.692]], "Nb": [[10.242, 5.101, 10.221], [2.547, 0.523, 1.96], [4.119, 2.807, 0.451], [9.434, 4.005, 7.105], [9.846, 11.264, 5.488], [11.184, 8.014, 8.104], [6.737, 5.613, 2.391]], "O": [[5.716, 1.889, 9.418], [2.741, 8.419, 5.923], [2.088, 7.634, 11.811], [10.544, 6.33, 8.73], [5.257, 7.689, 7.194], [2.641, 6.964, 3.32], [9.283, 11.393, 10.761], [7.726, 11.184, 5.289], [3.764, 0.822, 0.467], [6.688, 3.894, 3.388], [0.266, 11.686, 10.22], [10.83, 9.083, 9.776], [10.712, 3.885, 11.729], [11.077, 5.91, 4.06], [5.948, 4.901, 10.701], [2.237, 4.729, 7.691], [9.382, 2.462, 6.182], [7.662, 3.756, 7.909], [3.668, 5.889, 5.668], [11.734, 11.449, 5.864], [2.659, 2.546, 1.812], [9.129, 11.24, 7.434], [6.0, 2.422, 0.21], [10.031, 9.719, 4.64], [1.665, 10.942, 1.267], [11.452, 6.385, 11.248], [8.023, 9.325, 9.524], [7.189, 0.988, 2.651], [5.122, 10.311, 5.429], [9.857, 0.562, 4.074], [11.349, 4.346, 6.457], [7.635, 4.473, 1.025], [4.495, 4.433, 1.377], [5.262, 5.994, 3.64], [0.961, 4.81, 1.493], [5.033, 2.543, 6.79], [9.595, 8.563, 7.344], [2.733, 10.963, 9.955], [3.698, 0.513, 8.171], [1.693, 1.899, 9.383], [2.001, 1.784, 5.949], [5.292, 7.55, 10.067], [8.7, 1.696, 0.374], [2.503, 10.979, 6.076], [6.263, 11.072, 8.194], [4.794, 5.236, 8.216], [4.209, 2.917, 4.269], [0.589, 9.419, 7.459], [1.058, 7.475, 9.194], [6.122, 6.888, 1.12], [11.603, 7.172, 6.351], [6.874, 2.173, 5.216], [8.783, 5.443, 6.067], [8.857, 10.964, 1.63], [10.67, 3.156, 2.615], [3.428, 3.486, 10.879], [7.217, 8.428, 4.793], [11.059, 9.808, 0.386], [11.41, 0.808, 0.885], [1.04, 3.706, 4.259], [8.227, 6.327, 3.132], [10.179, 3.696, 8.96], [1.098, 0.926, 3.373], [3.691, 11.928, 3.231], [8.555, 5.535, 10.597]], "Te": [[1.09, 9.817, 5.677], [0.476, 1.98, 4.837], [6.62, 10.089, 4.247], [7.273, 3.665, 11.286], [7.818, 9.862, 7.727], [9.482, 9.541, 11.055], [11.005, 4.684, 1.639], [5.694, 3.723, 5.141], [0.394, 5.584, 5.444], [1.339, 6.363, 10.697], [4.06, 7.37, 4.418], [3.317, 6.267, 7.555], [1.633, 0.127, 8.767], [7.596, 0.295, 0.957]]}}, "structure_relaxed_by_dft": {"cubic_cell_side_angstrom": 11.712, "positions_angstrom": {"Bi": [[4.288, 9.628, 7.489], [8.3, 1.902, 3.585], [11.078, 10.694, 2.322], [2.767, 3.046, 8.123], [2.525, 4.666, 2.746], [10.772, 1.369, 11.226], [9.147, 7.082, 4.834], [1.651, 9.505, 11.363], [4.802, 11.684, 10.139], [6.571, 1.482, 7.367], [3.878, 1.096, 5.084], [4.501, 6.251, 11.13], [6.354, 5.863, 8.223]], "Nb": [[9.859, 4.879, 9.983], [2.377, 0.588, 1.911], [3.709, 2.866, 0.253], [9.145, 3.752, 6.801], [9.861, 11.133, 5.506], [11.202, 7.708, 8.036], [6.659, 5.607, 2.067]], "O": [[6.045, 1.79, 9.496], [2.703, 8.375, 5.48], [1.877, 7.161, 0.177], [10.713, 6.003, 8.559], [5.166, 7.157, 6.669], [2.88, 7.118, 2.83], [9.515, 11.116, 10.923], [7.854, 11.502, 4.891], [3.235, 0.898, 0.17], [6.785, 3.9, 3.267], [0.872, 11.431, 10.512], [10.735, 9.039, 9.413], [10.297, 3.678, 11.35], [10.734, 5.86, 3.74], [5.672, 4.543, 10.178], [1.689, 5.175, 7.042], [9.115, 2.149, 5.902], [7.34, 3.562, 7.534], [3.417, 5.941, 5.256], [11.608, 11.518, 6.117], [2.397, 2.659, 1.695], [8.928, 10.797, 7.284], [5.601, 2.309, 0.213], [10.207, 9.528, 4.821], [1.868, 10.484, 1.594], [10.857, 6.363, 11.123], [8.029, 9.369, 9.619], [6.962, 0.486, 2.394], [5.273, 10.721, 5.463], [10.138, 0.432, 3.865], [11.052, 4.203, 6.157], [7.262, 4.401, 0.745], [4.204, 4.506, 1.128], [5.252, 5.836, 3.514], [0.594, 4.882, 1.56], [4.568, 2.187, 6.952], [9.258, 8.049, 7.391], [3.22, 10.183, 9.365], [3.21, 1.006, 9.058], [0.789, 1.885, 8.906], [1.95, 1.932, 6.192], [5.366, 7.284, 9.481], [8.827, 1.458, 0.743], [2.704, 10.889, 6.377], [5.673, 11.069, 8.243], [4.287, 4.988, 7.859], [4.057, 3.236, 4.075], [0.768, 9.076, 7.255], [1.064, 7.347, 9.3], [5.854, 6.883, 0.922], [11.246, 6.997, 6.159], [6.281, 2.07, 4.973], [8.493, 5.291, 5.878], [8.951, 10.407, 1.75], [10.227, 3.243, 2.899], [3.002, 3.577, 10.474], [7.367, 8.806, 5.234], [11.311, 9.401, 0.352], [0.038, 0.754, 1.313], [1.155, 3.634, 4.289], [8.048, 6.492, 2.825], [9.802, 3.537, 8.602], [1.482, 0.875, 3.773], [3.886, 0.302, 2.808], [8.185, 5.488, 10.01]], "Te": [[1.366, 9.783, 5.614], [0.48, 1.983, 4.981], [6.624, 10.213, 4.25], [6.883, 3.235, 10.844], [7.862, 9.311, 7.76], [9.647, 9.224, 10.949], [10.472, 4.871, 2.057], [5.66, 3.909, 4.807], [0.545, 5.441, 5.422], [0.965, 6.047, 10.741], [4.132, 7.394, 4.132], [3.358, 6.485, 7.136], [1.471, 0.131, 8.762], [7.79, 11.6, 0.822]]}}, "notes_on_the_results": {"why_null": "Values of youngs_modulus_gpa, bulk_modulus_gpa and shear_modulus_gpa that aren't known to be sound are left out."}, "run_times": ["r²SCAN response to a field in our DFT code, 8 runs (98 to 99 atoms): 34 to 46 s each on one H100.", "r²SCAN+rVV10 relaxation in our DFT code, 4 runs (98 to 99 atoms): 90 to 225 s each on 8 vCPUs (AMD EPYC, Intel Xeon).", "r²SCAN+rVV10 force constants in our DFT code, along moves proposed by the learned potential PET-MAD-S 1.6, 4 runs (98 to 99 atoms): 184 to 285 s each on 8 vCPUs (AMD EPYC)."]}